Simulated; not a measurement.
{"formula": "RaCu2O4", "space_group": "I4_1/a", "property": "refractive index and optical absorption", "method": {"name": "r²SCAN by independent particles, moved to HSE06's gap, without excitons, local fields, phonons or spin–orbit coupling", "program": "dft"}, "notes": ["The onsets share the error of HSE06's gap. In our one test on a compound with trivalent Cu, Ag or Au, the mixed-valent AgO, HSE06's gap was a few tenths of an eV narrower than the measured one, though it often overstates other metals' gaps between d levels.", "Coordinates of k are in the reciprocal axes of the conventional cell.", "The remaining notes are on the crystal's structure and ground state.", "Nearly all the compounds of Ra from which the hull is built are copies of like elements' compounds, so a missing competing phase is likelier than usual.", "In our tests on oxides and fluorides of Cu or Ag that is beyond divalent, the gap in r²SCAN was typically 45 to 65% narrower than HSE06's, which may itself be too wide."], "caution": "Some of these results are doubtful; see the notes after them.", "values": {"refractive_index_at_long_wavelengths": 2.59, "electronic_permittivity": 6.71, "refractive_index_at_589_nm": 3.33, "refractive_index_at_589_nm_by_polarisation": {"across c": 3.02, "along c": 3.87}, "birefringence_at_long_wavelengths": 0.539, "birefringence_at_589_nm": 0.858, "abbe_number": null, "onset_of_direct_absorption_at_1_per_μm_eV": 2.15, "onset_above_band_gap_eV": 0.02, "onset_of_direct_absorption_at_10_per_μm_eV": 2.2, "direct_absorption_at_589_nm_per_μm": 0, "efficiency_of_an_ideal_solar_cell_0.5_μm_thick_by_direct_absorption_percent": 19.4}, "structure": {"origin_choice": 2, "cell": {"a": 6.422, "c": 9.45}, "sites": [["Ra", "4a", 0, 0.25, 0.125], ["Cu", "8d", 0, 0, 0.5], ["O", "16f", 0.1496, 0.013, 0.6654]], "relaxed_in": "r²SCAN", "starting_structure": "a guess, made by putting other elements into another crystal's structure, with its cell estimated from like compounds, by learned potentials and a fit to DFT's volumes"}, "ground_state": {"method": "r²SCAN", "program": "dft", "energy_above_hull_meV_per_atom": 0, "magnetic_order": "none"}, "notes_on_the_results": {"notes": ["The shift to HSE06's gap, of 1.20 eV, is probably set by d or f levels. It would then be false for the other transitions, and this spectrum far from the real one.", "Every transition is moved up by 1.20 eV, which makes the least direct gap 2.15 eV, as in HSE06. The band gap in HSE06 is 2.12 eV, and without phonons nothing is absorbed between the two.", "The transition across r²SCAN's least direct gap, at a point near k = (0.32, 0.54, 0), is weak: its Kane energy 2|p|²/m is 0.01 eV, as a mean over polarisations (0.02 across c and 0.00 along c). No transition at that point up to 3.0 eV higher has a mean Kane energy of 1 eV. But absorption is strong just above that gap, so the transition across the least direct gap doesn't describe the edge.", "Up to 9 eV, the mean ε₂, smoothed by 0.1 eV, has peaks of 11 at 4.0 eV, 2.0 at 5.9 eV and 3.3 at 8.5 eV.", "The mean index rises by 0.2194 from 656 to 486 nm, for an Abbe number of 10.7, which doesn't count, since the crystal absorbs at or near those wavelengths.", "Sunlight (AM1.5G) offers 12.0 mA/cm² above the band gap of 2.12 eV, of which a film 500 nm thick on a mirror, with no reflection at its front, absorbs 11.6. With only the radiative loss of a perfect absorber with that gap, a film's efficiency would be 19.4%. That is as uncertain as the absorption near the edge.", "The shift exceeds the gap that it corrects, so the strength of the absorption near the edge is uncertain.", "If this gap lies between the filled and the empty d levels of Cu, HSE06 may overstate it, since in pyrite it sets such levels over 1 eV farther apart than GW does (Zhang and Jiang, 2021, Front. Chem. 9, 747972). The onsets would then be too high, and the index too low.", "In hindsight, the test on AgO probably shows no error of HSE06's."], "on_the_method": {"known_error": "In our test on pyrite, in which so large a shift was set by d levels, this method put the edge of absorption over 1 eV too high."}}, "run_times": {"this_property": ["HSE06 single point with band energies (14 atoms, 75 k-points, bands at 9 k-points): 27 s on 32 vCPUs (Intel Xeon).", "r²SCAN single point with independent-particle optics, 2 runs (14 atoms, 200 k-points): 25 s (1 k-point for the optics, 29 empty bands) and 14 min (53 empty bands, k·p interpolation between the k-points) on 4 vCPUs (Intel Xeon).", "Together these used 70 vCPU-minutes."]}}